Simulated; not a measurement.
{"material": "amorphous Sc₂Si₂O₇ on GaN", "family": "amorphous insulators on GaN and silicon carbide", "design": {"channel": "GaN", "host": "Si", "guest": "Sc", "share": 0.5, "nitrogen": 0}, "what": "one periodic stack of amorphous Sc₂Si₂O₇ and GaN(0001), with two interfaces", "formula": "Ga120Sc22H18N120O86Si22", "method": "Quenched from the melt with the learned potential PET-MAD, and partly relaxed in r²SCAN with the channel's inner planes held. The barriers use this stack's line-up, HSE06 edges for the channel, and dielectric-dependent PBE0 edges for the vibrating glass. The channel is two mirrored halves, whose backs are capped with hydrogen and face each other across a gap.", "check_against_measurements": {"summary": "Barriers for holes were compared with 18 photoemission values from three groups, mostly of simple oxides on GaN. A change of insulator within one group's values was 0.63 eV off, against 1.03 eV for predicting no change, but among the metal oxides alone it was hardly better than predicting no change. Barriers for electrons failed the same check (1.6 eV off, no better than no change), and oxynitrides, the interface's own dipole and the other properties are unchecked.", "properties": {"barrier for holes": {"bar": "missed, with an error in a change of 0.63 eV, where 0.5 was allowed and predicting no change gives 1.03", "least_change_taken_as_resolved": "0.65 eV"}}, "failed": {"barrier for electrons": "an error in a change of 1.63 eV, against a bar of 0.50 and 1.60 for predicting no change"}}, "known_limit": "Against 12 measured cases on GaN and SiC, ten of this method's conduction edges were within about 0.8 eV, as often high as low. MgO's was about 3 eV too low, and that of an oxide of Al and Ti 1.5 eV too high. So a change in the barrier for electrons between insulators was no better than predicting none.", "caveats": ["By our own rule, a cell is partly crystallised if its cations' strongest Bragg peak is over half a perfect crystal's. Glassy ones have 0.15 to 0.4 of it, and some lie between.", "The hybrid's gaps of these glasses can miss those of real films by about 2 eV either way. Silica's is 9.9 eV against a measured 8.9 (Afanas'ev and Stesmans, 2000), and MgO's barriers on GaN are 2.3 eV for holes and 0.1 for electrons, against a measured 1.2 and 2.8 (Supardan and colleagues, 2019)."], "against_photoemission": "This very pair wasn't compared. In the check's SiO₂ on GaN, the barrier for holes is within 0.1 eV of the median of 2 series of measurements (whose values span 1.2 eV). This design may miss by another amount.", "quench_ps": 13.8, "partly_crystallised": false, "strongest_bragg_peak_of_the_cations": 0.163, "barriers_ev": {"electrons": 2.758, "holes": 1.548}, "r2scan_gap_at_one_k_point_ev": 2.426, "largest_force_left_ev_angstrom": 0.051, "structure_from_learned_potential": {"lattice_angstrom": [[9.567, 5.524, 0.0], [-9.567, 5.524, 0.0], [0.0, 0.0, 47.312]], "sites_fractional": [["Ga", 0.9972, 0.5007, 0.5922], ["Ga", 0.1641, 0.8319, 0.5928], ["Ga", 0.9918, 0.9936, 0.5937], ["Ga", 0.1621, 0.3283, 0.5941], ["Ga", 0.3279, 0.6614, 0.5932], ["Ga", 0.3253, 0.1616, 0.5929], ["Ga", 0.4978, 0.4943, 0.593], ["Ga", 0.6613, 0.8288, 0.5937], ["Ga", 0.4993, 0.9987, 0.5931], ["Ga", 0.6701, 0.3273, 0.5893], ["Ga", 0.8309, 0.6637, 0.5923], ["Ga", 0.825, 0.1594, 0.5942], ["N", 0.1654, 0.6659, 0.5789], ["N", 0.331, 0.9968, 0.5799], ["N", 0.1584, 0.1621, 0.5795], ["N", 0.3303, 0.4938, 0.5799], ["N", 0.4949, 0.8296, 0.5802], ["N", 0.498, 0.3273, 0.5802], ["N", 0.664, 0.6626, 0.5797], ["N", 0.8275, 0.995, 0.5798], ["N", 0.663, 0.1594, 0.5775], ["N", 0.8324, 0.4993, 0.5781], ["N", 0.9969, 0.8312, 0.5795], ["N", 0.9945, 0.3302, 0.5811], ["Ga", 0.1669, 0.6669, 0.538], ["Ga", 0.3333, 0.9995, 0.5384], ["Ga", 0.1651, 0.1661, 0.5383], ["Ga", 0.3327, 0.499, 0.5384], ["Ga", 0.4995, 0.8331, 0.5386], ["Ga", 0.4993, 0.3326, 0.5382], ["Ga", 0.6665, 0.6664, 0.5383], ["Ga", 0.8327, 0.9995, 0.5386], ["Ga", 0.6664, 0.165, 0.5372], ["Ga", 0.8339, 0.5006, 0.5373], ["Ga", 0.9998, 0.8336, 0.5382], ["Ga", 0.9991, 0.3325, 0.5389], ["N", 0.0, 0.5, 0.5246], ["N", 0.1667, 0.8333, 0.5246], ["N", 0.0, 0.0, 0.5246], ["N", 0.1667, 0.3333, 0.5246], ["N", 0.3333, 0.6667, 0.5246], ["N", 0.3333, 0.1667, 0.5246], ["N", 0.5, 0.5, 0.5246], ["N", 0.6667, 0.8333, 0.5246], ["N", 0.5, 0.0, 0.5246], ["N", 0.6667, 0.3333, 0.5246], ["N", 0.8333, 0.6667, 0.5246], ["N", 0.8333, 0.1667, 0.5246], ["Ga", 0.0, 0.5, 0.4832], ["Ga", 0.1667, 0.8333, 0.4832], ["Ga", 0.0, 0.0, 0.4832], ["Ga", 0.1667, 0.3333, 0.4832], ["Ga", 0.3333, 0.6667, 0.4832], ["Ga", 0.3333, 0.1667, 0.4832], ["Ga", 0.5, 0.5, 0.4832], ["Ga", 0.6667, 0.8333, 0.4832], ["Ga", 0.5, 0.0, 0.4832], ["Ga", 0.6667, 0.3333, 0.4832], ["Ga", 0.8333, 0.6667, 0.4832], ["Ga", 0.8333, 0.1667, 0.4832], ["N", 0.1667, 0.6667, 0.4697], ["N", 0.3333, 1.0, 0.4697], ["N", 0.1667, 0.1667, 0.4697], ["N", 0.3333, 0.5, 0.4697], ["N", 0.5, 0.8333, 0.4697], ["N", 0.5, 0.3333, 0.4697], ["N", 0.6667, 0.6667, 0.4697], ["N", 0.8333, 1.0, 0.4697], ["N", 0.6667, 0.1667, 0.4697], ["N", 0.8333, 0.5, 0.4697], ["N", 0.0, 0.8333, 0.4697], ["N", 1.0, 0.3333, 0.4697], ["Ga", 0.1667, 0.6667, 0.4284], ["Ga", 0.3333, 1.0, 0.4284], ["Ga", 0.1667, 0.1667, 0.4284], ["Ga", 0.3333, 0.5, 0.4284], ["Ga", 0.5, 0.8333, 0.4284], ["Ga", 0.5, 0.3333, 0.4284], ["Ga", 0.6667, 0.6667, 0.4284], ["Ga", 0.8333, 1.0, 0.4284], ["Ga", 0.6667, 0.1667, 0.4284], ["Ga", 0.8333, 0.5, 0.4284], ["Ga", 0.0, 0.8333, 0.4284], ["Ga", 1.0, 0.3333, 0.4284], ["N", 0.0, 0.5, 0.4148], ["N", 0.1667, 0.8333, 0.4148], ["N", 0.0, 0.0, 0.4148], ["N", 0.1667, 0.3333, 0.4148], ["N", 0.3333, 0.6667, 0.4148], ["N", 0.3333, 0.1667, 0.4148], ["N", 0.5, 0.5, 0.4148], ["N", 0.6667, 0.8333, 0.4148], ["N", 0.5, 0.0, 0.4148], ["N", 0.6667, 0.3333, 0.4148], ["N", 0.8333, 0.6667, 0.4148], ["N", 0.8333, 0.1667, 0.4148], ["Ga", 0.0, 0.5, 0.3735], ["Ga", 0.1667, 0.8333, 0.3735], ["Ga", 0.0, 0.0, 0.3735], ["Ga", 0.1667, 0.3333, 0.3735], ["Ga", 0.3333, 0.6667, 0.3735], ["Ga", 0.3333, 0.1667, 0.3735], ["Ga", 0.5, 0.5, 0.3735], ["Ga", 0.6667, 0.8333, 0.3735], ["Ga", 0.5, 0.0, 0.3735], ["Ga", 0.6667, 0.3333, 0.3735], ["Ga", 0.8333, 0.6667, 0.3735], ["Ga", 0.8333, 0.1667, 0.3735], ["N", 0.1667, 0.6667, 0.3599], ["N", 0.3333, 1.0, 0.3599], ["N", 0.1667, 0.1667, 0.3599], ["N", 0.3333, 0.5, 0.3599], ["N", 0.5, 0.8333, 0.3599], ["N", 0.5, 0.3333, 0.3599], ["N", 0.6667, 0.6667, 0.3599], ["N", 0.8333, 1.0, 0.3599], ["N", 0.6667, 0.1667, 0.3599], ["N", 0.8333, 0.5, 0.3599], ["N", 0.0, 0.8333, 0.3599], ["N", 1.0, 0.3333, 0.3599], ["H", 0.3333, 1.0, 0.3384], ["H", 0.1667, 0.1667, 0.3384], ["H", 0.3333, 0.5, 0.3384], ["H", 0.5, 0.8333, 0.3384], ["H", 0.6667, 0.6667, 0.3384], ["H", 0.6667, 0.1667, 0.3384], ["H", 0.8333, 0.5, 0.3384], ["H", 0.0, 0.8333, 0.3384], ["H", 1.0, 0.3333, 0.3384], ["Ga", 0.0087, 0.5069, 0.9957], ["Ga", 0.1673, 0.8327, 0.0055], ["Ga", 0.0045, 1.0, 0.0014], ["Ga", 0.1686, 0.331, 0.9984], ["Ga", 0.3441, 0.6713, 0.9981], ["Ga", 0.3345, 0.1704, 0.9981], ["Ga", 0.5029, 0.5003, 0.9986], ["Ga", 0.6754, 0.8352, 0.0034], ["Ga", 0.5076, 0.997, 0.0005], ["Ga", 0.6642, 0.326, 0.001], ["Ga", 0.8335, 0.6645, 0.0004], ["Ga", 0.8393, 0.1701, 0.0002], ["N", 0.1746, 0.669, 0.0128], ["N", 0.3384, 0.0018, 0.0107], ["N", 0.1719, 0.168, 0.0146], ["N", 0.3348, 0.5008, 0.0119], ["N", 0.5045, 0.834, 0.0151], ["N", 0.5003, 0.3312, 0.0136], ["N", 0.6689, 0.6638, 0.0144], ["N", 0.8419, 0.0058, 0.0145], ["N", 0.6683, 0.1629, 0.0148], ["N", 0.8361, 0.4955, 0.0115], ["N", 0.0012, 0.8309, 0.0149], ["N", 0.0062, 0.3408, 0.012], ["Ga", 0.1676, 0.6648, 0.0547], ["Ga", 0.3355, 0.0023, 0.0548], ["Ga", 0.1679, 0.1677, 0.0549], ["Ga", 0.3335, 0.4998, 0.0537], ["Ga", 0.4998, 0.833, 0.0555], ["Ga", 0.4997, 0.3332, 0.0546], ["Ga", 0.6664, 0.6652, 0.0552], ["Ga", 0.8349, 0.0017, 0.0553], ["Ga", 0.6673, 0.1662, 0.0554], ["Ga", 0.8344, 0.499, 0.0539], ["Ga", 0.9989, 0.8331, 0.0559], ["Ga", 0.0016, 0.3351, 0.0537], ["N", 0.0, 0.5, 0.0684], ["N", 0.1667, 0.8333, 0.0684], ["N", 0.0, 0.0, 0.0684], ["N", 0.1667, 0.3333, 0.0684], ["N", 0.3333, 0.6667, 0.0684], ["N", 0.3333, 0.1667, 0.0684], ["N", 0.5, 0.5, 0.0684], ["N", 0.6667, 0.8333, 0.0684], ["N", 0.5, 0.0, 0.0684], ["N", 0.6667, 0.3333, 0.0684], ["N", 0.8333, 0.6667, 0.0684], ["N", 0.8333, 0.1667, 0.0684], ["Ga", 0.0, 0.5, 0.1098], ["Ga", 0.1667, 0.8333, 0.1098], ["Ga", 0.0, 0.0, 0.1098], ["Ga", 0.1667, 0.3333, 0.1098], ["Ga", 0.3333, 0.6667, 0.1098], ["Ga", 0.3333, 0.1667, 0.1098], ["Ga", 0.5, 0.5, 0.1098], ["Ga", 0.6667, 0.8333, 0.1098], ["Ga", 0.5, 0.0, 0.1098], ["Ga", 0.6667, 0.3333, 0.1098], ["Ga", 0.8333, 0.6667, 0.1098], ["Ga", 0.8333, 0.1667, 0.1098], ["N", 0.1667, 0.6667, 0.1233], ["N", 0.3333, 1.0, 0.1233], ["N", 0.1667, 0.1667, 0.1233], ["N", 0.3333, 0.5, 0.1233], ["N", 0.5, 0.8333, 0.1233], ["N", 0.5, 0.3333, 0.1233], ["N", 0.6667, 0.6667, 0.1233], ["N", 0.8333, 1.0, 0.1233], ["N", 0.6667, 0.1667, 0.1233], ["N", 0.8333, 0.5, 0.1233], ["N", 0.0, 0.8333, 0.1233], ["N", 1.0, 0.3333, 0.1233], ["Ga", 0.1667, 0.6667, 0.1647], ["Ga", 0.3333, 1.0, 0.1647], ["Ga", 0.1667, 0.1667, 0.1647], ["Ga", 0.3333, 0.5, 0.1647], ["Ga", 0.5, 0.8333, 0.1647], ["Ga", 0.5, 0.3333, 0.1647], ["Ga", 0.6667, 0.6667, 0.1647], ["Ga", 0.8333, 1.0, 0.1647], ["Ga", 0.6667, 0.1667, 0.1647], ["Ga", 0.8333, 0.5, 0.1647], ["Ga", 0.0, 0.8333, 0.1647], ["Ga", 1.0, 0.3333, 0.1647], ["N", 0.0, 0.5, 0.1782], ["N", 0.1667, 0.8333, 0.1782], ["N", 0.0, 0.0, 0.1782], ["N", 0.1667, 0.3333, 0.1782], ["N", 0.3333, 0.6667, 0.1782], ["N", 0.3333, 0.1667, 0.1782], ["N", 0.5, 0.5, 0.1782], ["N", 0.6667, 0.8333, 0.1782], ["N", 0.5, 0.0, 0.1782], ["N", 0.6667, 0.3333, 0.1782], ["N", 0.8333, 0.6667, 0.1782], ["N", 0.8333, 0.1667, 0.1782], ["Ga", 0.0, 0.5, 0.2196], ["Ga", 0.1667, 0.8333, 0.2196], ["Ga", 0.0, 0.0, 0.2196], ["Ga", 0.1667, 0.3333, 0.2196], ["Ga", 0.3333, 0.6667, 0.2196], ["Ga", 0.3333, 0.1667, 0.2196], ["Ga", 0.5, 0.5, 0.2196], ["Ga", 0.6667, 0.8333, 0.2196], ["Ga", 0.5, 0.0, 0.2196], ["Ga", 0.6667, 0.3333, 0.2196], ["Ga", 0.8333, 0.6667, 0.2196], ["Ga", 0.8333, 0.1667, 0.2196], ["N", 0.1667, 0.6667, 0.2331], ["N", 0.3333, 1.0, 0.2331], ["N", 0.1667, 0.1667, 0.2331], ["N", 0.3333, 0.5, 0.2331], ["N", 0.5, 0.8333, 0.2331], ["N", 0.5, 0.3333, 0.2331], ["N", 0.6667, 0.6667, 0.2331], ["N", 0.8333, 1.0, 0.2331], ["N", 0.6667, 0.1667, 0.2331], ["N", 0.8333, 0.5, 0.2331], ["N", 0.0, 0.8333, 0.2331], ["N", 1.0, 0.3333, 0.2331], ["H", 0.3333, 1.0, 0.2547], ["H", 0.1667, 0.1667, 0.2547], ["H", 0.3333, 0.5, 0.2547], ["H", 0.5, 0.8333, 0.2547], ["H", 0.6667, 0.6667, 0.2547], ["H", 0.6667, 0.1667, 0.2547], ["H", 0.8333, 0.5, 0.2547], ["H", 0.0, 0.8333, 0.2547], ["H", 1.0, 0.3333, 0.2547], ["O", 0.9668, 0.0684, 0.8069], ["O", 0.9962, 0.3714, 0.6824], ["Sc", 0.7434, 0.443, 0.8844], ["Si", 0.3394, 0.2349, 0.8104], ["Si", 0.8832, 0.218, 0.6917], ["O", 0.601, 0.7141, 0.6844], ["Sc", 0.348, 0.0397, 0.6589], ["O", 0.5925, 0.103, 0.7403], ["O", 0.9831, 0.7169, 0.7377], ["O", 0.6731, 0.1813, 0.916], ["O", 0.5511, 0.99, 0.9585], ["O", 0.7258, 0.1823, 0.6794], ["Sc", 0.5854, 0.2295, 0.7074], ["Si", 0.1524, 0.1485, 0.9498], ["O", 0.9662, 0.9814, 0.6331], ["O", 0.741, 0.063, 0.7871], ["O", 0.3164, 0.6324, 0.6318], ["O", 0.5104, 0.0354, 0.6323], ["Si", 0.6608, 0.1728, 0.6456], ["O", 0.0638, 0.6244, 0.8302], ["Si", 0.6952, 0.1346, 0.8141], ["O", 0.9554, 0.7788, 0.8094], ["O", 0.2158, 0.5101, 0.7999], ["O", 0.0489, 0.8241, 0.8586], ["Si", 0.0963, 0.6337, 0.9276], ["O", 0.4425, 0.2804, 0.8391], ["Sc", 0.4752, 0.6327, 0.6521], ["O", 0.1978, 0.6689, 0.7144], ["O", 0.5123, 0.4922, 0.6326], ["O", 0.5841, 0.8168, 0.9169], ["Si", 0.004, 0.6755, 0.644], ["O", 0.2539, 0.0666, 0.8096], ["Sc", 0.2207, 0.876, 0.8838], ["Si", 0.0091, 0.1096, 0.8922], ["O", 0.0617, 0.5701, 0.9591], ["O", 0.691, 0.4809, 0.6888], ["O", 0.9833, 0.3379, 0.7792], ["O", 0.4385, 0.2567, 0.7267], ["Si", 0.601, 0.7337, 0.7185], ["O", 0.2193, 0.7908, 0.9207], ["O", 0.9591, 0.6412, 0.9141], ["Si", 0.9662, 0.6893, 0.8368], ["O", 0.8111, 0.5637, 0.8474], ["O", 0.7735, 0.1269, 0.6316], ["O", 0.5911, 0.9671, 0.873], ["O", 0.7214, 0.8452, 0.8164], ["Sc", 0.8485, 0.6609, 0.7027], ["Si", 0.4712, 0.2234, 0.8692], ["O", 0.0907, 0.0625, 0.736], ["O", 0.0211, 0.5431, 0.6315], ["O", 0.0403, 0.003, 0.9641], ["O", 0.9889, 0.2469, 0.8948], ["O", 0.1993, 0.4636, 0.742], ["O", 0.3514, 0.0719, 0.8782], ["O", 0.925, 0.101, 0.6806], ["O", 0.6304, 0.2527, 0.8624], ["O", 0.6082, 0.2535, 0.9636], ["Sc", 0.5116, 0.3436, 0.9377], ["O", 0.5771, 0.5703, 0.8272], ["O", 0.2254, 0.2825, 0.8145], ["O", 0.9964, 0.6747, 0.6774], ["O", 0.8698, 0.6877, 0.9634], ["Si", 0.6129, 0.7202, 0.8373], ["O", 0.4731, 0.7416, 0.837], ["O", 0.1481, 0.318, 0.6339], ["O", 0.1108, 0.619, 0.766], ["O", 0.8728, 0.1906, 0.7256], ["Si", 0.5479, 0.8319, 0.9496], ["Si", 0.6712, 0.159, 0.9489], ["O", 0.5103, 0.4795, 0.9612], ["O", 0.4352, 0.6866, 0.728], ["O", 0.4198, 0.0075, 0.6967], ["Sc", 0.6439, 0.4355, 0.6509], ["O", 0.2625, 0.8868, 0.7435], ["Si", 0.1371, 0.7266, 0.7401], ["O", 0.3181, 0.8183, 0.8549], ["O", 0.1245, 0.4285, 0.8551], ["O", 0.7219, 0.3718, 0.7378], ["O", 0.1467, 0.2839, 0.9609], ["O", 0.1212, 0.1225, 0.9158], ["O", 0.6946, 0.265, 0.799], ["O", 0.8855, 0.3876, 0.8806], ["O", 0.84, 0.9955, 0.897], ["O", 0.6657, 0.8994, 0.7236], ["O", 0.2835, 0.1387, 0.6306], ["Sc", 0.0745, 0.9887, 0.829], ["O", 0.796, 0.7551, 0.9152], ["Sc", 0.2583, 0.0677, 0.724], ["Si", 0.8324, 0.6487, 0.9314], ["O", 0.7178, 0.3253, 0.6275], ["Sc", 0.1265, 0.1377, 0.654], ["Sc", 0.4704, 0.9217, 0.7272], ["O", 0.5082, 0.3405, 0.8935], ["Sc", 0.8616, 0.7263, 0.7711], ["O", 0.3962, 0.7165, 0.9608], ["Sc", 0.9045, 0.0084, 0.7252], ["Sc", 0.7997, 0.9052, 0.6612], ["Si", 0.8141, 0.9672, 0.7939], ["Sc", 0.6393, 0.4342, 0.8166], ["O", 0.8684, 0.8485, 0.6953], ["O", 0.8205, 0.178, 0.837], ["O", 0.7284, 0.539, 0.7818], ["O", 0.6422, 0.8004, 0.6323], ["Si", 0.4847, 0.8929, 0.848], ["O", 0.6811, 0.8453, 0.9657], ["O", 0.2949, 0.5291, 0.6851], ["Si", 0.7194, 0.8293, 0.9], ["O", 0.6735, 0.7563, 0.8693], ["O", 0.0596, 0.0958, 0.8616], ["O", 0.4635, 0.3262, 0.7875], ["Si", 0.0384, 0.4062, 0.8845], ["Sc", 0.0522, 0.2816, 0.8185], ["Sc", 0.579, 0.4219, 0.7509], ["O", 0.8172, 0.1938, 0.9627], ["O", 0.3135, 0.1771, 0.9577], ["Sc", 0.1401, 0.474, 0.6544], ["O", 0.214, 0.0727, 0.6825], ["O", 0.1418, 0.8193, 0.6323], ["Si", 0.2751, 0.5752, 0.7166], ["O", 0.5411, 0.2249, 0.6631], ["O", 0.125, 0.5306, 0.9066], ["O", 0.539, 0.0065, 0.8223], ["O", 0.6608, 0.6411, 0.7345], ["O", 0.7114, 0.4895, 0.9247], ["Sc", 0.7496, 0.1569, 0.8796], ["Si", 0.1264, 0.4808, 0.7712], ["Sc", 0.7756, 0.2472, 0.7583], ["O", 0.8481, 0.6429, 0.6316], ["O", 0.8323, 0.8944, 0.7657], ["Sc", 0.2323, 0.6155, 0.8347]]}, "structure_after_r2scan": {"lattice_angstrom": [[9.567, 5.524, 0.0], [-9.567, 5.524, 0.0], [0.0, 0.0, 47.312]], "sites_fractional": [["Ga", 0.9966, 0.5013, 0.5924], ["Ga", 0.1632, 0.8321, 0.5929], ["Ga", 0.9918, 0.9949, 0.594], ["Ga", 0.1622, 0.3297, 0.5944], ["Ga", 0.3279, 0.663, 0.5932], ["Ga", 0.3251, 0.1625, 0.5932], ["Ga", 0.4975, 0.4959, 0.5932], ["Ga", 0.6616, 0.8302, 0.5937], ["Ga", 0.499, 0.0004, 0.5934], ["Ga", 0.67, 0.3286, 0.5894], ["Ga", 0.8305, 0.6646, 0.5919], ["Ga", 0.8244, 0.1602, 0.5945], ["N", 0.1648, 0.6664, 0.579], ["N", 0.3304, 0.9975, 0.5801], ["N", 0.1584, 0.1633, 0.5796], ["N", 0.3302, 0.4952, 0.5799], ["N", 0.4952, 0.8314, 0.5803], ["N", 0.498, 0.3286, 0.5803], ["N", 0.6637, 0.6637, 0.5796], ["N", 0.8277, 0.9965, 0.5798], ["N", 0.6629, 0.1605, 0.5776], ["N", 0.8325, 0.5002, 0.578], ["N", 0.9965, 0.8325, 0.5794], ["N", 0.9943, 0.3311, 0.5813], ["Ga", 0.1669, 0.667, 0.5381], ["Ga", 0.3333, 0.9996, 0.5386], ["Ga", 0.165, 0.1663, 0.5385], ["Ga", 0.3326, 0.4991, 0.5386], ["Ga", 0.4995, 0.8334, 0.5387], ["Ga", 0.4992, 0.3327, 0.5384], ["Ga", 0.6664, 0.6666, 0.5383], ["Ga", 0.8327, 0.9997, 0.5387], ["Ga", 0.6664, 0.165, 0.5374], ["Ga", 0.8341, 0.5008, 0.5373], ["Ga", 0.9998, 0.8339, 0.5383], ["Ga", 0.9991, 0.3326, 0.5391], ["N", 0.0, 0.5, 0.5246], ["N", 0.1667, 0.8333, 0.5246], ["N", 0.0, 0.0, 0.5246], ["N", 0.1667, 0.3333, 0.5246], ["N", 0.3333, 0.6667, 0.5246], ["N", 0.3333, 0.1667, 0.5246], ["N", 0.5, 0.5, 0.5246], ["N", 0.6667, 0.8333, 0.5246], ["N", 0.5, 0.0, 0.5246], ["N", 0.6667, 0.3333, 0.5246], ["N", 0.8333, 0.6667, 0.5246], ["N", 0.8333, 0.1667, 0.5246], ["Ga", 0.0, 0.5, 0.4832], ["Ga", 0.1667, 0.8333, 0.4832], ["Ga", 0.0, 0.0, 0.4832], ["Ga", 0.1667, 0.3333, 0.4832], ["Ga", 0.3333, 0.6667, 0.4832], ["Ga", 0.3333, 0.1667, 0.4832], ["Ga", 0.5, 0.5, 0.4832], ["Ga", 0.6667, 0.8333, 0.4832], ["Ga", 0.5, 0.0, 0.4832], ["Ga", 0.6667, 0.3333, 0.4832], ["Ga", 0.8333, 0.6667, 0.4832], ["Ga", 0.8333, 0.1667, 0.4832], ["N", 0.1667, 0.6667, 0.4697], ["N", 0.3333, 1.0, 0.4697], ["N", 0.1667, 0.1667, 0.4697], ["N", 0.3333, 0.5, 0.4697], ["N", 0.5, 0.8333, 0.4697], ["N", 0.5, 0.3333, 0.4697], ["N", 0.6667, 0.6667, 0.4697], ["N", 0.8333, 1.0, 0.4697], ["N", 0.6667, 0.1667, 0.4697], ["N", 0.8333, 0.5, 0.4697], ["N", 0.0, 0.8333, 0.4697], ["N", 1.0, 0.3333, 0.4697], ["Ga", 0.1667, 0.6667, 0.4284], ["Ga", 0.3333, 1.0, 0.4284], ["Ga", 0.1667, 0.1667, 0.4284], ["Ga", 0.3333, 0.5, 0.4284], ["Ga", 0.5, 0.8333, 0.4284], ["Ga", 0.5, 0.3333, 0.4284], ["Ga", 0.6667, 0.6667, 0.4284], ["Ga", 0.8333, 1.0, 0.4284], ["Ga", 0.6667, 0.1667, 0.4284], ["Ga", 0.8333, 0.5, 0.4284], ["Ga", 0.0, 0.8333, 0.4284], ["Ga", 1.0, 0.3333, 0.4284], ["N", 0.0, 0.5, 0.4148], ["N", 0.1667, 0.8333, 0.4148], ["N", 0.0, 0.0, 0.4148], ["N", 0.1667, 0.3333, 0.4148], ["N", 0.3333, 0.6667, 0.4148], ["N", 0.3333, 0.1667, 0.4148], ["N", 0.5, 0.5, 0.4148], ["N", 0.6667, 0.8333, 0.4148], ["N", 0.5, 0.0, 0.4148], ["N", 0.6667, 0.3333, 0.4148], ["N", 0.8333, 0.6667, 0.4148], ["N", 0.8333, 0.1667, 0.4148], ["Ga", 0.0, 0.5, 0.3735], ["Ga", 0.1667, 0.8333, 0.3735], ["Ga", 0.0, 0.0, 0.3735], ["Ga", 0.1667, 0.3333, 0.3735], ["Ga", 0.3333, 0.6667, 0.3735], ["Ga", 0.3333, 0.1667, 0.3735], ["Ga", 0.5, 0.5, 0.3735], ["Ga", 0.6667, 0.8333, 0.3735], ["Ga", 0.5, 0.0, 0.3735], ["Ga", 0.6667, 0.3333, 0.3735], ["Ga", 0.8333, 0.6667, 0.3735], ["Ga", 0.8333, 0.1667, 0.3735], ["N", 0.1667, 0.6667, 0.3599], ["N", 0.3333, 1.0, 0.3599], ["N", 0.1667, 0.1667, 0.3599], ["N", 0.3333, 0.5, 0.3599], ["N", 0.5, 0.8333, 0.3599], ["N", 0.5, 0.3333, 0.3599], ["N", 0.6667, 0.6667, 0.3599], ["N", 0.8333, 1.0, 0.3599], ["N", 0.6667, 0.1667, 0.3599], ["N", 0.8333, 0.5, 0.3599], ["N", 0.0, 0.8333, 0.3599], ["N", 1.0, 0.3333, 0.3599], ["H", 0.3333, 1.0, 0.3384], ["H", 0.1667, 0.1667, 0.3384], ["H", 0.3333, 0.5, 0.3384], ["H", 0.5, 0.8333, 0.3384], ["H", 0.6667, 0.6667, 0.3384], ["H", 0.6667, 0.1667, 0.3384], ["H", 0.8333, 0.5, 0.3384], ["H", 0.0, 0.8333, 0.3384], ["H", 1.0, 0.3333, 0.3384], ["Ga", 0.0088, 0.5094, 0.9958], ["Ga", 0.1672, 0.8334, 0.0049], ["Ga", 0.005, 0.0016, 0.001], ["Ga", 0.1684, 0.3331, 0.9987], ["Ga", 0.344, 0.673, 0.9981], ["Ga", 0.3346, 0.1724, 0.9979], ["Ga", 0.5033, 0.5024, 0.9985], ["Ga", 0.6751, 0.8367, 0.0031], ["Ga", 0.5073, 0.9986, 0.0005], ["Ga", 0.6638, 0.3276, 0.0011], ["Ga", 0.8336, 0.6665, 0.0004], ["Ga", 0.8389, 0.172, 0.9998], ["N", 0.1748, 0.6703, 0.013], ["N", 0.3381, 0.0033, 0.0107], ["N", 0.1723, 0.1696, 0.0146], ["N", 0.3352, 0.5026, 0.0119], ["N", 0.5046, 0.8358, 0.015], ["N", 0.5001, 0.3329, 0.0136], ["N", 0.6692, 0.666, 0.0144], ["N", 0.8421, 0.0075, 0.0141], ["N", 0.6682, 0.1643, 0.0148], ["N", 0.836, 0.4974, 0.0116], ["N", 0.0018, 0.8328, 0.0147], ["N", 0.0055, 0.3423, 0.012], ["Ga", 0.1678, 0.6652, 0.0547], ["Ga", 0.3354, 0.0025, 0.0546], ["Ga", 0.1679, 0.1678, 0.0549], ["Ga", 0.3335, 0.5001, 0.0537], ["Ga", 0.4999, 0.8332, 0.0554], ["Ga", 0.4995, 0.3335, 0.0545], ["Ga", 0.6663, 0.6655, 0.0551], ["Ga", 0.8349, 0.0019, 0.0551], ["Ga", 0.6672, 0.1663, 0.0553], ["Ga", 0.8343, 0.4993, 0.0538], ["Ga", 0.999, 0.8334, 0.0557], ["Ga", 0.0013, 0.3351, 0.0537], ["N", 0.0, 0.5, 0.0684], ["N", 0.1667, 0.8333, 0.0684], ["N", 0.0, 0.0, 0.0684], ["N", 0.1667, 0.3333, 0.0684], ["N", 0.3333, 0.6667, 0.0684], ["N", 0.3333, 0.1667, 0.0684], ["N", 0.5, 0.5, 0.0684], ["N", 0.6667, 0.8333, 0.0684], ["N", 0.5, 0.0, 0.0684], ["N", 0.6667, 0.3333, 0.0684], ["N", 0.8333, 0.6667, 0.0684], ["N", 0.8333, 0.1667, 0.0684], ["Ga", 0.0, 0.5, 0.1098], ["Ga", 0.1667, 0.8333, 0.1098], ["Ga", 0.0, 0.0, 0.1098], ["Ga", 0.1667, 0.3333, 0.1098], ["Ga", 0.3333, 0.6667, 0.1098], ["Ga", 0.3333, 0.1667, 0.1098], ["Ga", 0.5, 0.5, 0.1098], ["Ga", 0.6667, 0.8333, 0.1098], ["Ga", 0.5, 0.0, 0.1098], ["Ga", 0.6667, 0.3333, 0.1098], ["Ga", 0.8333, 0.6667, 0.1098], ["Ga", 0.8333, 0.1667, 0.1098], ["N", 0.1667, 0.6667, 0.1233], ["N", 0.3333, 1.0, 0.1233], ["N", 0.1667, 0.1667, 0.1233], ["N", 0.3333, 0.5, 0.1233], ["N", 0.5, 0.8333, 0.1233], ["N", 0.5, 0.3333, 0.1233], ["N", 0.6667, 0.6667, 0.1233], ["N", 0.8333, 1.0, 0.1233], ["N", 0.6667, 0.1667, 0.1233], ["N", 0.8333, 0.5, 0.1233], ["N", 0.0, 0.8333, 0.1233], ["N", 1.0, 0.3333, 0.1233], ["Ga", 0.1667, 0.6667, 0.1647], ["Ga", 0.3333, 1.0, 0.1647], ["Ga", 0.1667, 0.1667, 0.1647], ["Ga", 0.3333, 0.5, 0.1647], ["Ga", 0.5, 0.8333, 0.1647], ["Ga", 0.5, 0.3333, 0.1647], ["Ga", 0.6667, 0.6667, 0.1647], ["Ga", 0.8333, 1.0, 0.1647], ["Ga", 0.6667, 0.1667, 0.1647], ["Ga", 0.8333, 0.5, 0.1647], ["Ga", 0.0, 0.8333, 0.1647], ["Ga", 1.0, 0.3333, 0.1647], ["N", 0.0, 0.5, 0.1782], ["N", 0.1667, 0.8333, 0.1782], ["N", 0.0, 0.0, 0.1782], ["N", 0.1667, 0.3333, 0.1782], ["N", 0.3333, 0.6667, 0.1782], ["N", 0.3333, 0.1667, 0.1782], ["N", 0.5, 0.5, 0.1782], ["N", 0.6667, 0.8333, 0.1782], ["N", 0.5, 0.0, 0.1782], ["N", 0.6667, 0.3333, 0.1782], ["N", 0.8333, 0.6667, 0.1782], ["N", 0.8333, 0.1667, 0.1782], ["Ga", 0.0, 0.5, 0.2196], ["Ga", 0.1667, 0.8333, 0.2196], ["Ga", 0.0, 0.0, 0.2196], ["Ga", 0.1667, 0.3333, 0.2196], ["Ga", 0.3333, 0.6667, 0.2196], ["Ga", 0.3333, 0.1667, 0.2196], ["Ga", 0.5, 0.5, 0.2196], ["Ga", 0.6667, 0.8333, 0.2196], ["Ga", 0.5, 0.0, 0.2196], ["Ga", 0.6667, 0.3333, 0.2196], ["Ga", 0.8333, 0.6667, 0.2196], ["Ga", 0.8333, 0.1667, 0.2196], ["N", 0.1667, 0.6667, 0.2331], ["N", 0.3333, 1.0, 0.2331], ["N", 0.1667, 0.1667, 0.2331], ["N", 0.3333, 0.5, 0.2331], ["N", 0.5, 0.8333, 0.2331], ["N", 0.5, 0.3333, 0.2331], ["N", 0.6667, 0.6667, 0.2331], ["N", 0.8333, 1.0, 0.2331], ["N", 0.6667, 0.1667, 0.2331], ["N", 0.8333, 0.5, 0.2331], ["N", 0.0, 0.8333, 0.2331], ["N", 1.0, 0.3333, 0.2331], ["H", 0.3333, 1.0, 0.2547], ["H", 0.1667, 0.1667, 0.2547], ["H", 0.3333, 0.5, 0.2547], ["H", 0.5, 0.8333, 0.2547], ["H", 0.6667, 0.6667, 0.2547], ["H", 0.6667, 0.1667, 0.2547], ["H", 0.8333, 0.5, 0.2547], ["H", 0.0, 0.8333, 0.2547], ["H", 1.0, 0.3333, 0.2547], ["O", 0.9653, 0.0775, 0.8071], ["O", 0.9966, 0.3785, 0.6822], ["Sc", 0.741, 0.4533, 0.8839], ["Si", 0.338, 0.2467, 0.8105], ["Si", 0.8839, 0.2256, 0.6918], ["O", 0.6001, 0.7262, 0.6845], ["Sc", 0.3513, 0.0479, 0.6597], ["O", 0.5957, 0.1179, 0.7406], ["O", 0.9842, 0.7282, 0.7378], ["O", 0.668, 0.1854, 0.9161], ["O", 0.5492, 0.9934, 0.9586], ["O", 0.7268, 0.1893, 0.6794], ["Sc", 0.5882, 0.2427, 0.7074], ["Si", 0.153, 0.1548, 0.9495], ["O", 0.9661, 0.9861, 0.6333], ["O", 0.7409, 0.0732, 0.787], ["O", 0.3173, 0.6375, 0.6318], ["O", 0.5103, 0.0407, 0.6324], ["Si", 0.6613, 0.1775, 0.6458], ["O", 0.0632, 0.635, 0.8307], ["Si", 0.6937, 0.1445, 0.8137], ["O", 0.9554, 0.7902, 0.8099], ["O", 0.22, 0.5257, 0.8001], ["O", 0.0493, 0.835, 0.859], ["Si", 0.0971, 0.6435, 0.9279], ["O", 0.4415, 0.2907, 0.839], ["Sc", 0.4765, 0.6393, 0.6522], ["O", 0.1946, 0.6765, 0.7143], ["O", 0.5127, 0.4975, 0.6327], ["O", 0.582, 0.8233, 0.9166], ["Si", 0.0007, 0.6764, 0.644], ["O", 0.2526, 0.0782, 0.8093], ["Sc", 0.2202, 0.8862, 0.8844], ["Si", 0.0073, 0.1189, 0.8923], ["O", 0.0609, 0.5796, 0.9595], ["O", 0.6888, 0.4876, 0.6886], ["O", 0.9855, 0.3498, 0.7799], ["O", 0.4402, 0.268, 0.7265], ["Si", 0.5996, 0.7445, 0.7186], ["O", 0.2226, 0.7997, 0.9212], ["O", 0.9625, 0.6551, 0.9145], ["Si", 0.9662, 0.7006, 0.8372], ["O", 0.8106, 0.5756, 0.8475], ["O", 0.7723, 0.1287, 0.6318], ["O", 0.5913, 0.9771, 0.8727], ["O", 0.7198, 0.8548, 0.8161], ["Sc", 0.8461, 0.6675, 0.7031], ["Si", 0.4691, 0.2339, 0.8691], ["O", 0.0916, 0.0719, 0.7361], ["O", 0.0197, 0.5447, 0.6316], ["O", 0.0419, 0.0084, 0.9638], ["O", 0.9846, 0.2546, 0.8951], ["O", 0.2003, 0.4744, 0.7424], ["O", 0.3485, 0.0828, 0.8782], ["O", 0.9256, 0.1083, 0.6809], ["O", 0.6282, 0.2619, 0.8626], ["O", 0.6068, 0.2574, 0.9639], ["Sc", 0.5136, 0.3502, 0.9374], ["O", 0.5743, 0.5802, 0.8272], ["O", 0.224, 0.2938, 0.8151], ["O", 0.9906, 0.6763, 0.6772], ["O", 0.867, 0.6949, 0.9635], ["Si", 0.6113, 0.7307, 0.837], ["O", 0.4723, 0.7528, 0.8369], ["O", 0.1491, 0.3224, 0.634], ["O", 0.1103, 0.6291, 0.7662], ["O", 0.8739, 0.2002, 0.7257], ["Si", 0.545, 0.8355, 0.9493], ["Si", 0.6686, 0.1625, 0.9488], ["O", 0.5119, 0.4853, 0.9611], ["O", 0.4344, 0.6983, 0.7281], ["O", 0.4236, 0.0187, 0.6972], ["Sc", 0.6468, 0.4425, 0.6505], ["O", 0.2634, 0.8962, 0.7437], ["Si", 0.1374, 0.7366, 0.7403], ["O", 0.3178, 0.8297, 0.8554], ["O", 0.1206, 0.4371, 0.8553], ["O", 0.7234, 0.3861, 0.7377], ["O", 0.1466, 0.289, 0.9612], ["O", 0.1209, 0.132, 0.9156], ["O", 0.6939, 0.2754, 0.7987], ["O", 0.8829, 0.3974, 0.8808], ["O", 0.841, 0.001, 0.8978], ["O", 0.6659, 0.9103, 0.7239], ["O", 0.2834, 0.1421, 0.6307], ["Sc", 0.0744, 0.9997, 0.8291], ["O", 0.7885, 0.7554, 0.915], ["Sc", 0.2594, 0.0778, 0.7245], ["Si", 0.8313, 0.6546, 0.9315], ["O", 0.719, 0.3287, 0.6274], ["Sc", 0.1274, 0.142, 0.6543], ["Sc", 0.4745, 0.9354, 0.7282], ["O", 0.5075, 0.3514, 0.8934], ["Sc", 0.8635, 0.7374, 0.7715], ["O", 0.3939, 0.7196, 0.9608], ["Sc", 0.9053, 0.0173, 0.7252], ["Sc", 0.7992, 0.9129, 0.6613], ["Si", 0.8133, 0.9771, 0.7938], ["Sc", 0.6381, 0.4459, 0.8164], ["O", 0.8677, 0.856, 0.6953], ["O", 0.8179, 0.1877, 0.8368], ["O", 0.7275, 0.5507, 0.7817], ["O", 0.6435, 0.8045, 0.6321], ["Si", 0.4838, 0.9036, 0.8479], ["O", 0.6775, 0.8475, 0.9654], ["O", 0.2951, 0.538, 0.6855], ["Si", 0.7179, 0.836, 0.8999], ["O", 0.6734, 0.7669, 0.8689], ["O", 0.0577, 0.108, 0.8615], ["O", 0.4615, 0.3383, 0.7875], ["Si", 0.0352, 0.4146, 0.8847], ["Sc", 0.0492, 0.2895, 0.819], ["Sc", 0.5773, 0.4329, 0.751], ["O", 0.8148, 0.1965, 0.9626], ["O", 0.3141, 0.1832, 0.9575], ["Sc", 0.1418, 0.4795, 0.6545], ["O", 0.2163, 0.08, 0.6828], ["O", 0.1375, 0.8196, 0.6321], ["Si", 0.2745, 0.5856, 0.7168], ["O", 0.5432, 0.2327, 0.663], ["O", 0.1223, 0.5381, 0.907], ["O", 0.5373, 0.0168, 0.8221], ["O", 0.6588, 0.6508, 0.7341], ["O", 0.7154, 0.493, 0.9251], ["Sc", 0.7467, 0.1679, 0.8791], ["Si", 0.1284, 0.4928, 0.7717], ["Sc", 0.7783, 0.2618, 0.7582], ["O", 0.8449, 0.6423, 0.6312], ["O", 0.8337, 0.9051, 0.7657], ["Sc", 0.2316, 0.6256, 0.8351]]}, "definitions": "The barrier for holes is the channel's valence edge less the insulator's, and that for electrons is the insulator's conduction edge less the channel's. By our own rule, the glass's valence edge passes over one filled level for every 20 anions, which in oxides usually puts it 0.2 to 0.7 eV under the highest, and with nitrogen can put it further. Its conduction edge passes over up to as many empty levels that are spread over fewer than ten atoms.", "run_times": ["r²SCAN and HSE06 on the channel's crystal (4 atoms): 11 s on 16 vCPUs (Intel Xeon).", "melt, quench and vibrations of the glass with PET-MAD, 6 runs (110 atoms): 1,724 to 2,504 s each on 4 vCPUs (AMD EPYC).", "r²SCAN relaxation of the glass in the DFT code, 6 runs (110 atoms): 144 to 370 s each on 16 vCPUs (AMD EPYC, Intel Xeon).", "levels of the glass in the DFT code, once with HSE06 and twice with dielectric-dependent PBE0, 6 runs (110 atoms): 204 to 1,012 s each on 16 vCPUs (AMD EPYC).", "melt and quench of the insulator on the channel with PET-MAD, 10 runs (298 atoms): 1,475 to 3,353 s each on 16 vCPUs (AMD EPYC).", "r²SCAN relaxation of the stack in the DFT code, 10 runs (388 atoms): 315 to 712 s each on 16 vCPUs (AMD EPYC, Intel Xeon)."]}